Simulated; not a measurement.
{"formula": "FeB4", "space_group": "Immm", "property": "plasma frequency and Fermi velocity", "method": {"name": "r²SCAN", "program": "The DFT code and BoltzTraP2 26.3.1", "known_error": "In our tests on 28 metals, its plasma frequencies missed the measured ones by 13% in the median and were mostly too high, most of all in the magnets Fe and FeSn, at 1.7 and 2.6 times the measured."}, "notes": ["BoltzTraP2 interpolated the bands from 832 irreducible k-points. The sums over the Fermi surface are at 300 K, without spin–orbit coupling. The plasma frequency is Drude's, unscreened. All electrons are taken to have one mean free path λ, which isn't calculated. Correlations that make electrons heavier are left out.", "The remaining notes are on the crystal's structure and ground state.", "r²SCAN puts the magnetic metals Cr, Fe and Co too low in energy beside many of their compounds, so one that has been made can seem unstable, most of all where that element is among its competing phases."], "caution": "The crystal's structure or ground state is in some doubt; see the notes after the results.", "values": {"plasma_frequency_eV": 3.4, "rms_fermi_velocity_1e5_m_per_s": 4.61, "resistivity_times_mean_free_path_1e-16_ohm_m2": 21.9, "lowest_plasma_frequency_eV": 2.94, "highest_plasma_frequency_eV": 3.92, "resistivity_times_mean_free_path_along_best_axis_1e-16_ohm_m2": 18.0, "resistivity_times_mean_free_path_along_worst_axis_1e-16_ohm_m2": 27.8}, "structure": {"cell": {"a": 3.038, "b": 4.515, "c": 5.257}, "sites": [["Fe", "2a", 0, 0, 0], ["B", "8l", 0, 0.2115, 0.3406]], "relaxed_in": "r²SCAN", "starting_structure": "a calculated one from the Alexandria database"}, "ground_state": {"method": "r²SCAN", "program": "dft", "energy_above_hull_meV_per_atom": 40, "magnetic_order": "none"}, "notes_on_the_results": {"notes": ["The plasma frequency is 3.92 eV along c, 3.26 along b and 2.94 along a, with a root mean square of 3.40. On their own k-mesh, these sums have 0.15 states per eV and atom at the Fermi level.", "The resistivity times λ is 18.0 × 10⁻¹⁶ Ω m² along c, 22.2 along b and 27.8 along a, with a harmonic mean of 21.9.", "The remaining notes are on the crystal's structure and ground state.", "Another structure of this formula, a measured one (COD 1512396) in space group Pnnm, lies 26 meV per atom below the crystal."]}, "run_times": {"this_property": ["r²SCAN single point with band energies, 3 runs (5 atoms, 1,215 k-points): from 9 s (bands at 320 k-points) to 10 s (bands at 832 k-points) on 4 vCPUs (AMD EPYC), summing to 29 s.", "BoltzTraP2, band interpolation and Boltzmann transport, 2 runs (5 atoms, 3 bands): 9 s (320 irreducible k-points) and 9 s (832 irreducible k-points) on 4 vCPUs (AMD EPYC).", "Together these used 3.1 vCPU-minutes."]}}